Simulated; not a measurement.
{"formula": "KNpCl6", "space_group": "R-3", "property": "orbital make-up of the electronic states", "method": {"name": "r²SCAN+rVV10, with Löwdin's projections of the states", "program": "our DFT code", "known_error": "In our tests on 61 crystals, our DFT code and VASP agreed within 0.05 eV on a centre and 1 point on a share nine times in ten, but another choice of orbitals often changes a share by 10 to 60% of itself, and typically moves a centre by 0.1 eV, or by 0.3 for an early metal's d and 0.7 for a metal's p."}, "notes": ["Our DFT code projects the states on free atoms' orbitals, made orthogonal by Löwdin's method, and our own script averages over energy, so counts and shares are approximate.", "A shell's centre is the mean energy of the middle 80% of its filled states, over all its element's atoms, and its marks are the means around their 10% and 90% points. Its count includes its share of the bonds, so a formally empty shell has one too.", "Energies are from the valence-band top, and states are counted down to −12 eV, or −17 for K 3p, Np 6d and Cl 3p. A shell may have gaps between its marks, so its centre is a mean and needn't be a level. Weight in a distant band can pull a mark far out, and the centre too.", "In reality the 5f states of Np are much changed by spin–orbit coupling and by correlation, which are left out, so their figures are only a rough guide.", "The shares of the highest filled and the lowest empty state are means over any states that are degenerate with them. Those within 0.3 eV can differ, since a flatter band nearby can outweigh that state.", "The rest of the states lies in shells that aren't named, such as most elements' outer s, or in no orbital, as between the atoms. Most metals' empty p shells aren't projected on, so their neighbours' counts and shares take in part of that weight.", "The d shell of Np is wide enough to take in part of the neighbours' states, so its weight in the filled states can be too high.", "The remaining notes are on the crystal's structure and ground state.", "A partly filled 5f shell has several states in r²SCAN, and a calculation can end in one that is up to 0.1 eV per atom above the lowest, with another gap and another ranking of the magnetic orders.", "The ground state's moments on neptunium are the spins alone, without the orbital moments that spin–orbit coupling brings. The real moments on neptunium, and their order, may be quite different, or they may vanish.", "r²SCAN puts the filled 5f levels of neptunium too high and the empty ones too low, so the real gap may be much wider than r²SCAN's, as it was by 1.5 to 2 eV in our tests of three dioxides.", "With spin–orbit coupling a gap in r²SCAN+rVV10 is usually too narrow, so it needn't be nearer the real one than the gap without.", "r²SCAN+rVV10 can choose the wrong magnetic order, or give one to a crystal that really has none."], "caution": "The crystal's structure or ground state is in some doubt; see the notes after the results.", "structure": {"cell": {"a": 9.496, "c": 8.677}, "sites": [["K", "3a", 0, 0, 0], ["Np", "3b", 0, 0, 0.5], ["Cl", "18f", 0.0586, 0.2366, 0.6719]], "relaxed_in": "r²SCAN+rVV10", "starting_structure": "a calculated one, made by putting other elements into a structure from the Materials Project or the Crystallography Open Database and relaxing it with the learned potential PET-OMat"}, "values": {"filled_shells": {"K 3p": {"electrons_per_atom": 6.0, "centre_eV": -12.31, "lower_mark_eV": -12.3, "upper_mark_eV": -12.3}, "Np 6d": {"electrons_per_atom": 2.4, "centre_eV": null, "lower_mark_eV": null, "upper_mark_eV": -2.1}, "Np 5f": {"electrons_per_atom": 3.8, "centre_eV": -1.17, "lower_mark_eV": -2.3, "upper_mark_eV": 0.0}, "Cl 3p": {"electrons_per_atom": 5.3, "centre_eV": -2.03, "lower_mark_eV": -3.3, "upper_mark_eV": -1.0}}, "shares_within_0.3_eV_of_the_valence_band_top_percent": {"Np 5f": 72, "Cl 3p": 28, "the rest": 1}, "shares_within_0.3_eV_of_the_conduction_band_bottom_percent": {"Np 5f": 76, "Cl 3p": 22, "the rest": 2}, "shares_of_the_highest_filled_state_percent": {"Np 5f": 70, "Cl 3p": 29, "the rest": 1}, "shares_of_the_lowest_empty_state_percent": {"Np 5f": 71, "Cl 3p": 26, "the rest": 3}}, "ground_state": {"method": "r²SCAN+rVV10", "program": "our DFT code", "energy_above_hull_meV_per_atom": 9, "magnetic_order": "antiferromagnetic", "kind_of_order_is_decided_in_this_method": false}, "notes_on_the_results": {"notes": ["Part of Np 6d lies far down, among the s bands, which pull its lower mark down to −14.4 eV, and can pull its centre too, which comes out at −5.28 eV, so neither is given as a value.", "The highest energy at which K 3p holds most of the states is −12.29 eV, and the next band begins 8.60 eV above that.", "The remaining notes are on the crystal's structure and ground state.", "The crystal's strongest bonds, judged by their lengths, formed chains before its relaxation, and now form a three-dimensional network.", "The magnetic order is undecided, since the lowest states are too close to rank with confidence.", "The gap depends on the order: in r²SCAN+rVV10 and on the same k-points, another state, with a net moment of 2.0 μB per formula unit, has a gap that is 0.16 eV narrower.", "In its magnetic order, a distortion strains the crystal by up to 1.0% and shifts atoms by up to 0.04 Å, which is averaged out in the structure that is given."]}, "run_times": {"this_property": ["Our DFT code, r²SCAN+rVV10 single point with density of states, 2 runs (16 atoms, 450-point k-mesh for the density of states, spin-polarised): 3.0 min (60 k-points) and 3.5 min (108 k-points) on 16 vCPUs (Intel Xeon)."]}}